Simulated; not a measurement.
{"fragment": "HF", "formula": "HF", "covered_by": "F*, 12 in the cell, or 8.9 a nm²", "face": "Mo₃Si(110)", "about": "Part of a network of reactions for the thermal atomic layer deposition of Mo3Si on itself. The slab was cut from the crystal at rev-vdW-DF2's lattice (a = 4.891 Å), and is 6.7 Å thick, with its lowest 44% of atoms held and Si outermost. In rev-vdW-DF2 it had the lowest surface energy of 15 endings of 5 low-index faces that aren't polar, each in its smallest cell, at chemical potentials midway between those of the film's equilibria with its two neighbouring solids. In rev-vdW-DF2's tests of this slab with Cl, CO and an adatom, a finer k-mesh than the energies' moved an energy of adsorption by up to 0.008 eV (0.5%), a wider cell (where the site was the same) by 0.005 eV (0.3%), and more held layers by 0.05 eV (3.1%), where the percentages are of those energies' mean size.", "method": "Plane-wave PAW DFT in our DFT code. rev-vdW-DF2 made the structures and vibrations, from starts that learned potentials proposed, and r²SCAN+rVV10, optB88-vdW and RPBE are single points on those structures. optB88-vdW is close kin to rev-vdW-DF2, so their agreement shows little. RPBE has no dispersion, so it binds large fragments too weakly, to the slab and to each other. A star marks what is adsorbed. Energies are electronic, with no zero-point energy unless they say so. PET-MAD ran with D3 dispersion. The slab is Mo48Si24, with its lowest 32 atoms held, in a cell of 1.35 nm² by 22.5 Å, with a dipole correction. Its k-mesh is 2×2 shifted for structures and 3×3 shifted for energies, which are extrapolated from a Gaussian smearing of 0.2 eV. Each energy had a search for lower electronic states. rev-vdW-DF2's also tested for a magnet, and the other methods have spin only where it found one. In a bond or a structure the slab's atoms are marked (s) and the layer's (l), and z is from the slab's highest atom under the layer alone. Atoms count as bonded within 1.22 times the sum of their covalent radii plus 0.1 Å, and hollows of different stacking aren't told apart. Wavenumbers are with the slab held still, so by the reduced mass the stretch of a bond to one of its atoms is too low, by up to about half where that atom is much the lighter. The layer is held still too, so the stretch of a heavy atom's bond to one of its light atoms can be several times too low. The layer's copies are spectators, and whatever the equation names is added to them. Every structure has that same count, which stay whole on the slab but are arranged anew, and its energy is taken against the layer alone, as its own search arranged it, which needn't be the lowest way. What is added can squeeze the spectators into the rest of a small cell, which can cost more than on a wide face at this coverage. Only a metal atom that is added, bare or in a complex, may bond to spectators, and not if one of its ligands is their like. Any other bond to one counts as another species, and so as another step. Whether such a layer would form, or last at a process's temperature, isn't tested here.", "the_layer_alone_in_rev-vdW-DF2": {"copies_by_their_bonds": {"F to 1 Si": 7, "F to 1 Mo and 1 Si": 4, "F to 1 Mo": 1}, "it_rebuilds_the_face": "It moves atoms of the slab by up to about 1.1 Å."}, "known_errors": ["Against 9 binding energies of H, O and small molecules on Ru, Rh and Ir, derived from measurements, the mean absolute error was 0.33 eV (29% of the mean size) in rev-vdW-DF2, 0.49 (43%) in r²SCAN+rVV10, 0.33 (29%) in optB88-vdW and 0.29 (25%) in RPBE. In rev-vdW-DF2, all of them were too strong. RPBE's error is mostly that of NH₃ and two alkanes, which it binds too weakly or not at all. In rev-vdW-DF2, 7 differences between them of over 0.2 eV (0.61 on average) were 25% off, and 100% had the right sign. So rev-vdW-DF2 missed our pass mark (0.2 eV and 25%, with differences under 50% off and 85% right in sign). Trends between faces are barely tested. No measured case had a halogen, a precursor or a large ligand, or was on Mo or a compound.", "That check is of clean faces. Among spectators only two values were checked, water's binding among O on Ru and CO's barrier to burning among O on Rh (with 0.44 of a layer, against the measured 0.5), and the mean absolute error was 0.18 eV (20% of the mean size) in rev-vdW-DF2, 0.33 (37%) in r²SCAN+rVV10, 0.18 (21%) in optB88-vdW and 0.27 (30%) in RPBE. These are too few for a pass.", "A lower arrangement may exist. A fragment that is no step's reactant has seldom had such a start.", "Of 161 random states and tops on covered faces, a search twice as long from another seed found one lower by over 0.1 eV for 29 (18%), by 1.12 eV at most, and only a higher one for 25. It found one for 1 of the 2 that had none.", "In 14 random cases with no spin in the narrower cells, VASP's r²SCAN+rVV10 gave the saddles' heights over their two ends within 0.008 eV of this program's on average (1.0% of their mean size), and 0.04 eV at worst."], "search": "The learned potential PET-MAD relaxed 120 starts, and then 64 changes to the lowest. Some were set aside, as it bonded to a spectator (12 starts). Another learned potential relaxed the lowest again. DFT relaxed 4 of the proposed structures.", "reaction": "HF(g) → HF*", "its_energy_eV": {"covered": {"rev-vdW-DF2": -0.88, "r²SCAN+rVV10": -1.06, "optB88-vdW": -0.91, "RPBE": -0.4, "range": "0.66 eV, 81% of their mean size (0.18 eV without RPBE)", "signs": "agree"}, "clean": {"rev-vdW-DF2": -0.25, "r²SCAN+rVV10": -0.31, "optB88-vdW": -0.26, "RPBE": -0.01}}, "rise_from_the_clean_face_eV": {"rev-vdW-DF2": -0.64, "r²SCAN+rVV10": -0.75, "optB88-vdW": -0.66, "RPBE": -0.38, "range": "0.37 eV, 61% of their mean size (0.11 eV without RPBE)", "signs": "agree"}, "in_rev-vdW-DF2": {"bonded": "F to 1 Mo", "bonded_on_the_clean_face": "no bond to the slab", "bonds_to_the_slab_Å": {"F1–Mo(s)": [2.25]}, "own_bonds_Å": {"F1–H2": 0.99}, "bader_charge_e": 0.02, "bader_charges_e": {"F1": -0.71, "H2": 0.73}, "work_function_eV": {"the_layer_alone": 6.55, "with_it": 6.35}, "wavenumbers_cm-1": "139 247 287 747 984 2926", "to_the_nearest_spectators_Å": ["H2–F(l) 1.51", "F1–F(l) 2.75", "F1–F(l) 2.84"], "structure_Å": "F1 0.00 0.00 0.96; H2 -0.93 0.15 1.26; Mo(s) -0.05 -0.15 -1.28; F(l) -2.39 0.44 1.07; F(l) 0.68 2.59 0.35; F(l) 1.47 -2.42 1.05"}, "notes": ["HF* is bound differently on the clean face (no bond to the slab), so the two faces' values are of unlike states."], "notes_on_the_results": {"doubts": ["HF*, with the layer, moves an atom of the slab by about 1.24 Å, so it doesn't simply lie on the face as that was cut."]}, "run_times": ["a search for a fragment's layers with the learned potential PET-MAD (104 atoms): 5,550 s on 16 vCPUs (AMD EPYC).", "anneals by molecular dynamics, and relaxations with a learned potential, and not DFT (84 atoms): 130 s on one shared H100.", "relaxations with a learned potential, and not DFT, 2 runs (84 to 86 atoms): 1 to 2 s each on one shared H100.", "rev-vdW-DF2 relaxation of a slab in our DFT code, 9 runs (84 to 86 atoms): 62 to 201 s each on 16 vCPUs (AMD EPYC, Intel Xeon).", "rev-vdW-DF2 single point on a slab in our DFT code, with a search for lower electronic states, 3 runs (84 to 86 atoms): 78 to 515 s each on 16 vCPUs (AMD EPYC, Intel Xeon).", "a search for a fragment's poses with the learned potential PET-MAD (74 atoms): 252 s on 16 vCPUs (AMD EPYC).", "a search for a fragment's poses among spectators with the learned potential PET-MAD (86 atoms): 498 s on 16 vCPUs (AMD EPYC).", "r²SCAN+rVV10 single point on a slab in our DFT code, with a search for lower electronic states, 2 runs (84 to 86 atoms): 181 s each on 16 vCPUs (AMD EPYC).", "optB88-vdW single point on a slab in our DFT code, with a search for lower electronic states, 2 runs (84 to 86 atoms): 82 to 112 s each on 16 vCPUs (AMD EPYC).", "RPBE single point on a slab in our DFT code, with a search for lower electronic states, 2 runs (84 to 86 atoms): 49 to 55 s each on 16 vCPUs (AMD EPYC).", "rev-vdW-DF2 force constants of an adsorbate by finite differences in our DFT code (86 atoms): 238 s on 16 vCPUs (AMD EPYC)."]}